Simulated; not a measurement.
{"formula": "Fe5Rh2Pt", "space_group": "I4/mmm", "property": "Bader charges", "method": {"name": "r²SCAN, with Bader's analysis of the density", "program": "our DFT code", "known_error": "In our tests on over 100 crystals, our DFT code's and VASP's mean charges of an element differed by 0.01 e in the median, and by about 0.3 e at most, in perchlorates, where our DFT code's match a calculation with all the electrons."}, "notes": ["Sites are numbered by element in the order of the structure's list, and are given only where an element's atoms differ by 0.05 e or more.", "A Bader charge is not an oxidation state: in a salt it's usually smaller, and in an alloy it also counts how the atoms share the space.", "Our own script averages the atoms' charges, and gives any maximum of the density on a bond between two like atoms of a non-metal or metalloid to those atoms.", "Electrons between the atoms, as in an electride, count as an atom's unless the density has a maximum there.", "The values leave out spin–orbit coupling.", "The remaining notes are on the crystal's structure and ground state.", "r²SCAN puts the magnetic metals Cr, Fe and Co too low in energy beside many of their compounds, so one that has been made can seem unstable, most of all where that element is among its competing phases.", "The magnetic orders were compared without spin–orbit coupling, which is strong on Rh, and can change which is lowest.", "r²SCAN can give a metal moments that are too large, or that the real one lacks, and can choose the wrong order."], "caution": "The crystal's structure or ground state is in some doubt; see the notes after the results.", "values": {"mean_charges_e": {"Fe": 0.51, "Rh": -0.67, "Pt": -1.24}, "charges_of_unlike_sites_e": {"Fe1": 0.21, "Fe2": 0.59}, "mean_basin_volumes_Å3": {"Fe": 10.8, "Rh": 16.4, "Pt": 19.1}}, "structure": {"cell": {"a": 4.215, "c": 11.907}, "sites": [["Fe", "2a", 0, 0, 0], ["Fe", "8g", 0, 0.5, 0.1243], ["Rh", "4e", 0, 0, 0.2501], ["Pt", "2b", 0, 0, 0.5]], "relaxed_in": "r²SCAN", "starting_structure": "a calculated one from the Alexandria database"}, "ground_state": {"method": "r²SCAN", "program": "our DFT code", "energy_above_hull_meV_per_atom": 32, "magnetic_order": "ferromagnetic"}, "notes_on_the_results": {"notes": ["The remaining notes are on the crystal's structure and ground state.", "The crystal's relaxation moved far from the starting structure."]}, "run_times": {"this_property": ["Our DFT code, r²SCAN single point with Bader charges (8 atoms, 864 k-points, spin-polarised): 1.9 min on 4 vCPUs (Intel Xeon)."]}}